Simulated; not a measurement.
{"series": "N2* → 2 N* on Ir(111)", "what_changes": "the layer that covers the face", "about": "These values are gathered from the members' own records, and the series may have further members that aren't given here. A pair of members is compared in the methods that have both. The methods disagree on it if two put it in opposite orders, each by more than any stated margin, and it's otherwise too close to tell if one is within that margin. Signs are counted likewise. A percentage is null where the mean size is within the margin. Agreement between methods doesn't show that they're right.", "quantities": [{"quantity": "the top above the free molecule, in eV", "methods_and_checks": ["Plane-wave PAW DFT. rev-vdW-DF2 made the structures and vibrations, from starts that learned potentials proposed, and r²SCAN+rVV10, optB88-vdW and RPBE are single points on those structures. optB88-vdW is close kin to rev-vdW-DF2, so their agreement shows little. RPBE has no dispersion, so it binds large fragments too weakly, to the slab and to each other. A star marks what is adsorbed. Energies are electronic, with no zero-point energy unless they say so. PET-MAD ran with D3 dispersion. A covered cell keeps its whole layer, and no barrier to getting through that is counted. Against 15 barriers of small molecules on Ru, Rh, Ir and NiAl, derived from measurements (three are those of functionals that match molecular beams, one of them RPBE), the mean absolute error was 0.41 eV (46% of the mean size) in rev-vdW-DF2, 0.50 (55%) in r²SCAN+rVV10, 0.35 (39%) in optB88-vdW and 0.16 (18%) in RPBE. On average rev-vdW-DF2 put the 7 from the gas 0.56 eV (77%) too low, the 5 splittings on the surface 0.29 eV (31%) too low and the 3 recombinations 0.28 eV (22%) too high. In rev-vdW-DF2, 29 differences between them of over 0.2 eV (0.87 on average) were 58% off, and 86% had the right sign. So rev-vdW-DF2 missed our pass mark (0.2 eV and 25%, with differences under 50% off and 85% right in sign). RPBE met it. Trends between faces are barely tested. No measured case had a halogen, a precursor or a large ligand, or was on Mo or a silicide. That check is of clean faces. Among spectators only two values were checked, water's binding among O on Ru and CO's barrier to burning among O on Rh (with 0.44 of a layer, against the measured 0.5), and the mean absolute error was 0.18 eV (20% of the mean size) in rev-vdW-DF2, 0.33 (37%) in r²SCAN+rVV10, 0.18 (21%) in optB88-vdW and 0.27 (30%) in RPBE. These are too few for a pass."], "members": [{"member": "none", "rev-vdW-DF2": 1.82, "r²SCAN+rVV10": 1.8, "optB88-vdW": 1.94, "RPBE": 2.59}, {"member": "NH*, 4 in the cell, or 3.9 a nm²", "note": "Its own record lists doubts. ", "rev-vdW-DF2": 2.32, "r²SCAN+rVV10": 2.32, "optB88-vdW": 2.44, "RPBE": 3.13}, {"member": "NH*, 8 in the cell, or 7.8 a nm²", "note": "Its own record lists doubts. ", "rev-vdW-DF2": 3.07, "r²SCAN+rVV10": 3.06, "optB88-vdW": 3.22, "RPBE": 4.0}, {"member": "F*, 14 in the cell, or 13.6 a nm²", "note": "Its own record lists doubts.", "rev-vdW-DF2": 2.7, "r²SCAN+rVV10": 2.77, "optB88-vdW": 2.72, "RPBE": 3.64}], "agreement": {"margin": 0.05, "all methods but RPBE": {"on_each_member's_sign": {"agree": 4, "disagree": 0}, "on_each_pair's_order": {"agree": 6, "disagree": 0}}, "all methods": {"on_each_member's_sign": {"agree": 4, "disagree": 0}, "on_each_pair's_order": {"agree": 6, "disagree": 0}}, "r²SCAN+rVV10 against rev-vdW-DF2": {"on_each_member's_sign": {"agree": 4, "disagree": 0}, "on_each_pair's_order": {"agree": 6, "disagree": 0}, "mean_difference": 0.01, "mean_absolute_difference_as_percent_of_the_mean_size": 1.0, "mean_absolute_difference_in_changes_between_members_as_percent_of_their_mean_size": 6.8}, "optB88-vdW against rev-vdW-DF2": {"on_each_member's_sign": {"agree": 4, "disagree": 0}, "on_each_pair's_order": {"agree": 6, "disagree": 0}, "mean_difference": 0.103, "mean_absolute_difference_as_percent_of_the_mean_size": 4.1, "mean_absolute_difference_in_changes_between_members_as_percent_of_their_mean_size": 9.4}, "RPBE against rev-vdW-DF2": {"on_each_member's_sign": {"agree": 4, "disagree": 0}, "on_each_pair's_order": {"agree": 6, "disagree": 0}, "mean_difference": 0.863, "mean_absolute_difference_as_percent_of_the_mean_size": 34.8, "mean_absolute_difference_in_changes_between_members_as_percent_of_their_mean_size": 15.3}}}]}